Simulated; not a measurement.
{"material": "amorphous SiO₂/largely crystalline HfO₂ with an oxide layer of 50% Ga and 50% Sr", "family": "dipole layers between amorphous silica and largely crystalline hafnia", "design": {"dopant": "Sr", "codopant": "Ga", "share": 50}, "added_cations_1e14_per_cm2": {"Ga": 3.63, "Sr": 3.63}, "method": "Learned potentials made this structure. NEP89 quenched the two films, and PET-MAD relaxed them, and then, with every mass set to 25 u, melted the middle of the stack at 5000 K, held it at 3200 K for 4.5 ps, cooled it to 1400 K in 9 ps and then to 100 K, and relaxed it. r²SCAN at 500 eV (PAW, Γ point, dipole correction) then relaxed it for up to 12 steps, towards 0.12 eV/Å. Atoms tagged 0 stayed where the potentials put them, and those tagged 2 moved as one body. The undoped stacks' and crystalline oxides' values were calculated beforehand in the DFT code, with the same PAW files. A threshold shift is the vacuum step of a blank, which is the same stack with a layer of HfO₂, less this stack's.", "check_against_measurements": "This method missed its check: for six elements, differences between mean shifts were 0.32 V off, where 0.25 was allowed and predicting no change gives 0.44. That supports a large change's direction, and not its size. The other quantities are unchecked. No measured shift was compared for Ga. Measured with Sr alone, in other stacks: the most negative of five caps of unknown dose (Kirsch et al., Applied Physics Letters, 2008), whose shifts were 0.25 to 0.6 V in size (Sivasubramani et al., VLSI Symposium 2007).", "limits": "There is no silicon channel, gate metal or fixed charge, and the layer was put at the interface by hand. The potentials have no explicit long-range electrostatics. PET-MAD's energies favour large dipoles more than r²SCAN's do, so it probably exaggerates differences between layers. The slab's free faces can set its gap. The melt's height is fixed by an assumed volume for each oxide, which the added thickness mostly repeats.", "note": "This is one small glass. Its step scatters from glass to glass by 0.6 to 1.2 V, depending on the layer, so only the mean of many is a prediction. A state's shares are as the DFT code divides it among the atoms, and another division would give other shares.", "zero_of_the_shifts": "The blank only adds HfO₂ to HfO₂, which should shift nothing, yet its vacuum step lies 0.26 ± 0.05 V from that of the stack with no layer, for an unknown cause. So the zero of these shifts is unsure by about that much, and those from the blank were mostly more negative than the measured ones.", "threshold_shift_of_all_cells_V": {"mean": -0.615, "standard_error": 0.08, "cells": 128, "mean_from_the_stack_with_no_layer": -0.35}, "r2SCAN": {"vacuum_step_hafnia_less_silica_eV": -1.682, "slab_gap_eV": 4.019, "highest_filled_state_shares": {"O": 0.96, "Si": 0.04, "Hf": 0.0, "Ga": 0.0, "Sr": 0.0}, "lowest_empty_state_shares": {"O": 0.4, "Si": 0.0, "Hf": 0.58, "Ga": 0.01, "Sr": 0.0}, "threshold_shift_V": 0.299, "largest_force_left_eV_per_angstrom": 0.095, "dopants": {"Ga": {"effective_coordination_number": 4.1, "oxygen_bond_angstrom": 1.866, "share_of_its_oxygens_on_Si": 0.21, "share_of_its_oxygens_on_Hf": 0.79}, "Sr": {"effective_coordination_number": 5.14, "oxygen_bond_angstrom": 2.513, "share_of_its_oxygens_on_Si": 0.29, "share_of_its_oxygens_on_Hf": 0.65}}, "Si_O_Si_bridges": 46, "oxygens_on_one_Si": 5, "O_O_bonds": 0}, "structure_from_the_learned_potentials": {"cell_angstrom": [10.5, 10.5, 29.0], "elements": "O O O O O O O O Si O Si O O O Si O Si O O Si O Si O O Si Si Si O O O Si O O O Si O Si O O O Si O O O O O O O O Si Si Si Si O Si O O O O Si O O Si O Si O Si O O O Si Si Hf O O Hf Hf O O O O Hf O O O O O Hf O Hf O O O O Hf O O Hf O Hf O Hf O O O O O O Hf O O O O Hf Hf Hf O Hf O O Hf O O O Hf O Hf O O O Hf Hf O O Hf O Hf O O O Hf O Hf O Ga O Sr Ga Sr Ga O O O Sr O Sr O O O O Ga O", "tags": "001010101101101100101000000111100101010101101000101000101111001110101011212122221212212111121121211212122211222212112122112122122122112111121211111111111111111111", "positions_angstrom": [[5.346, 7.885, 5.615], [6.791, 5.822, 6.015], [7.593, 8.682, 12.412], [0.037, 2.566, 6.831], [6.301, 6.4, 12.127], [3.437, 4.273, 8.25], [8.815, 5.69, 12.189], [1.665, 0.792, 5.862], [3.773, 9.189, 11.246], [5.941, 10.473, 10.233], [1.586, 2.216, 6.625], [7.35, 4.95, 10.133], [8.616, 0.311, 10.33], [2.336, 8.826, 7.361], [7.253, 0.792, 9.627], [1.788, 3.386, 10.136], [7.77, 0.373, 6.463], [4.191, 5.452, 5.991], [7.001, 3.944, 12.646], [1.474, 7.513, 7.837], [5.284, 1.934, 12.351], [8.383, 5.905, 6.285], [7.542, 0.557, 8.059], [5.347, 9.317, 7.811], [9.937, 8.491, 6.075], [5.214, 8.133, 8.926], [2.143, 9.734, 6.0], [0.32, 4.068, 12.139], [4.982, 8.625, 12.242], [3.923, 8.46, 9.811], [9.891, 0.138, 11.267], [5.153, 6.782, 8.01], [8.458, 3.424, 8.15], [2.207, 2.378, 12.621], [2.932, 2.97, 9.064], [3.824, 0.275, 11.361], [5.375, 6.476, 6.413], [0.118, 9.256, 10.781], [8.534, 5.994, 7.91], [2.375, 8.56, 11.777], [9.028, 3.075, 6.652], [7.46, 10.332, 14.579], [9.913, 5.016, 9.852], [8.937, 9.77, 6.164], [0.574, 6.696, 11.711], [9.098, 7.178, 5.538], [3.725, 9.862, 5.559], [1.899, 6.135, 7.058], [6.611, 2.17, 10.17], [8.52, 4.809, 9.02], [6.368, 7.962, 11.655], [2.922, 4.879, 6.819], [5.168, 9.394, 6.182], [10.449, 7.977, 7.529], [8.394, 9.493, 13.601], [0.84, 8.941, 5.296], [6.423, 7.918, 10.026], [0.273, 1.486, 11.132], [9.444, 10.495, 12.822], [1.164, 2.785, 11.504], [6.382, 10.398, 5.749], [2.355, 1.893, 8.011], [1.136, 8.006, 10.892], [4.136, 2.298, 9.853], [5.832, 3.094, 13.366], [8.192, 1.866, 5.955], [5.12, 1.382, 10.767], [2.261, 3.598, 6.027], [1.527, 7.379, 9.448], [8.988, 4.465, 5.8], [10.194, 5.367, 11.397], [7.324, 5.213, 11.732], [3.923, 2.312, 23.279], [3.344, 9.852, 16.421], [2.634, 4.065, 23.649], [5.688, 7.317, 18.204], [1.258, 4.064, 22.179], [0.136, 9.314, 21.883], [7.915, 5.807, 21.689], [7.91, 9.309, 21.688], [7.049, 2.512, 17.808], [3.92, 9.312, 23.28], [0.493, 7.732, 16.541], [5.389, 5.813, 21.882], [5.074, 7.562, 23.7], [6.833, 4.033, 20.046], [2.662, 9.312, 21.697], [4.017, 5.534, 15.138], [2.341, 4.473, 15.045], [0.172, 3.975, 17.974], [7.133, 5.837, 17.999], [7.88, 7.561, 23.641], [6.747, 0.61, 19.989], [2.645, 7.092, 14.894], [1.257, 7.565, 22.181], [9.233, 0.484, 19.828], [2.629, 0.562, 23.651], [2.721, 9.382, 19.682], [4.669, 7.143, 16.414], [3.926, 5.812, 23.277], [2.165, 6.076, 17.644], [6.509, 4.064, 22.174], [3.891, 0.414, 19.468], [10.32, 7.565, 23.704], [5.076, 4.063, 23.702], [2.632, 7.565, 23.653], [9.331, 3.969, 19.646], [1.799, 4.057, 19.74], [9.168, 9.312, 23.272], [2.665, 5.816, 21.696], [0.138, 2.315, 21.883], [5.384, 9.314, 21.884], [4.358, 2.858, 18.645], [9.17, 2.313, 23.273], [5.813, 4.111, 18.162], [0.093, 0.483, 18.366], [5.072, 0.564, 23.704], [2.822, 2.153, 19.55], [7.878, 0.565, 23.637], [10.318, 0.563, 23.701], [2.714, 7.927, 16.666], [6.528, 9.094, 17.973], [7.881, 4.066, 23.65], [9.24, 7.795, 19.601], [6.501, 0.564, 22.172], [7.912, 2.321, 21.689], [7.895, 9.377, 19.476], [0.141, 5.815, 21.888], [10.323, 4.062, 23.703], [1.395, 0.588, 20.07], [1.255, 0.564, 22.179], [9.17, 5.811, 23.275], [1.749, 1.876, 17.788], [3.785, 7.987, 18.749], [6.504, 7.564, 22.171], [6.732, 7.548, 20.057], [2.799, 5.879, 19.474], [10.076, 4.11, 16.161], [4.698, 5.619, 19.108], [2.664, 2.31, 21.697], [8.37, 5.824, 19.605], [5.386, 2.314, 21.884], [8.115, 2.274, 19.551], [1.536, 7.467, 20.052], [2.19, 0.793, 16.202], [10.077, 5.85, 18.393], [8.522, 2.156, 15.651], [9.957, 9.175, 16.029], [5.397, 0.698, 17.679], [2.925, 3.057, 14.086], [6.312, 2.353, 14.675], [0.387, 0.332, 16.067], [5.051, 4.497, 16.389], [5.073, 0.11, 14.056], [3.343, 1.622, 15.1], [0.382, 5.975, 14.761], [9.146, 9.676, 17.638], [9.617, 2.193, 17.979], [1.353, 9.254, 18.229], [4.543, 4.119, 13.625], [0.24, 7.577, 18.493], [9.316, 8.455, 14.483]]}, "structure_after_r2SCAN": {"cell_angstrom": [10.5, 10.5, 29.0], "elements": "O O O O O O O O Si O Si O O O Si O Si O O Si O Si O O Si Si Si O O O Si O O O Si O Si O O O Si O O O O O O O O Si Si Si Si O Si O O O O Si O O Si O Si O Si O O O Si Si Hf O O Hf Hf O O O O Hf O O O O O Hf O Hf O O O O Hf O O Hf O Hf O Hf O O O O O O Hf O O O O Hf Hf Hf O Hf O O Hf O O O Hf O Hf O O O Hf Hf O O Hf O Hf O O O Hf O Hf O Ga O Sr Ga Sr Ga O O O Sr O Sr O O O O Ga O", "tags": "001010101101101100101000000111100101010101101000101000101111001110101011212122221212212111121121211212122211222212112122112122122122112111121211111111111111111111", "positions_angstrom": [[5.346, 7.885, 5.615], [6.791, 5.822, 6.015], [7.539, 8.584, 12.425], [0.037, 2.566, 6.831], [6.271, 6.3, 12.126], [3.437, 4.273, 8.25], [8.796, 5.602, 12.183], [1.665, 0.792, 5.862], [3.728, 9.128, 11.205], [5.913, 10.407, 10.168], [1.586, 2.216, 6.625], [7.33, 4.932, 10.104], [8.562, 0.238, 10.374], [2.336, 8.826, 7.361], [7.236, 0.742, 9.622], [1.759, 3.33, 10.131], [7.77, 0.373, 6.463], [4.191, 5.452, 5.991], [7.017, 3.806, 12.545], [1.474, 7.513, 7.837], [5.328, 1.708, 12.318], [8.383, 5.905, 6.285], [7.542, 0.557, 8.059], [5.347, 9.317, 7.811], [9.937, 8.491, 6.075], [5.214, 8.133, 8.926], [2.143, 9.734, 6.0], [0.318, 3.997, 12.146], [4.947, 8.554, 12.19], [3.894, 8.386, 9.782], [9.841, 0.059, 11.302], [5.153, 6.782, 8.01], [8.458, 3.424, 8.15], [2.194, 2.26, 12.58], [2.932, 2.97, 9.064], [3.764, 0.212, 11.24], [5.375, 6.476, 6.413], [0.057, 9.175, 10.817], [8.534, 5.994, 7.91], [2.346, 8.506, 11.767], [9.028, 3.075, 6.652], [7.572, 9.98, 14.723], [9.91, 4.968, 9.855], [8.937, 9.77, 6.164], [0.573, 6.616, 11.702], [9.098, 7.178, 5.538], [3.725, 9.862, 5.559], [1.899, 6.135, 7.058], [6.583, 2.115, 10.142], [8.52, 4.809, 9.02], [6.333, 7.86, 11.643], [2.922, 4.879, 6.819], [5.168, 9.394, 6.182], [10.449, 7.977, 7.529], [8.457, 9.247, 13.617], [0.84, 8.941, 5.296], [6.416, 7.868, 10.024], [0.209, 1.42, 11.163], [9.398, 10.381, 12.865], [1.144, 2.702, 11.492], [6.382, 10.398, 5.749], [2.355, 1.893, 8.011], [1.101, 7.943, 10.9], [4.127, 2.304, 9.87], [5.945, 2.864, 13.287], [8.192, 1.866, 5.955], [5.088, 1.297, 10.71], [2.261, 3.598, 6.027], [1.499, 7.358, 9.445], [8.988, 4.465, 5.8], [10.184, 5.301, 11.402], [7.309, 5.131, 11.708], [4.093, 1.734, 23.187], [3.523, 9.453, 16.364], [2.804, 3.487, 23.557], [5.862, 6.733, 18.115], [1.428, 3.486, 22.087], [0.306, 8.736, 21.791], [8.086, 5.229, 21.597], [8.08, 8.731, 21.596], [7.19, 1.933, 17.71], [4.09, 8.734, 23.188], [0.566, 7.213, 16.43], [5.559, 5.235, 21.789], [5.244, 6.984, 23.608], [6.978, 3.441, 19.95], [2.832, 8.734, 21.605], [4.118, 5.144, 15.146], [2.478, 4.03, 15.15], [0.341, 3.329, 17.918], [7.32, 5.256, 17.918], [8.05, 6.982, 23.549], [6.911, 0.024, 19.894], [2.741, 6.682, 14.817], [1.427, 6.987, 22.089], [9.409, -0.098, 19.764], [2.799, -0.016, 23.559], [2.888, 8.832, 19.603], [4.791, 6.767, 16.34], [4.096, 5.234, 23.185], [2.36, 5.707, 17.567], [6.679, 3.485, 22.082], [4.052, -0.125, 19.42], [10.491, 6.986, 23.612], [5.246, 3.484, 23.61], [2.802, 6.987, 23.56], [9.491, 3.372, 19.579], [1.983, 3.517, 19.618], [9.339, 8.734, 23.18], [2.836, 5.238, 21.604], [0.308, 1.736, 21.791], [5.555, 8.736, 21.792], [4.485, 2.281, 18.457], [9.34, 1.735, 23.181], [5.971, 3.533, 18.065], [0.25, -0.089, 18.285], [5.242, -0.015, 23.612], [2.994, 1.601, 19.456], [8.049, -0.013, 23.545], [10.489, -0.015, 23.609], [2.852, 7.527, 16.577], [6.734, 8.487, 17.892], [8.052, 3.487, 23.558], [9.428, 7.203, 19.464], [6.672, -0.014, 22.08], [8.082, 1.743, 21.597], [8.087, 8.78, 19.387], [0.311, 5.237, 21.796], [10.493, 3.483, 23.611], [1.559, 0.031, 19.97], [1.425, -0.014, 22.087], [9.34, 5.233, 23.183], [1.861, 1.389, 17.717], [4.02, 7.466, 18.752], [6.674, 6.986, 22.079], [6.913, 6.963, 19.969], [2.969, 5.349, 19.39], [10.268, 3.527, 16.105], [4.854, 5.042, 19.024], [2.834, 1.732, 21.605], [8.554, 5.244, 19.509], [5.556, 1.736, 21.792], [8.261, 1.686, 19.462], [1.696, 6.923, 19.972], [2.333, 0.353, 16.111], [10.287, 5.231, 18.323], [8.662, 1.67, 15.579], [10.072, 8.678, 15.936], [5.594, 0.068, 17.652], [3.044, 2.702, 14.056], [6.523, 2.089, 14.534], [0.557, -0.196, 16.012], [5.252, 4.133, 16.34], [5.27, -0.136, 14.012], [3.43, 1.2, 14.962], [0.513, 5.428, 14.744], [9.293, 9.145, 17.559], [9.741, 1.598, 17.899], [1.546, 8.68, 18.113], [4.624, 3.822, 13.603], [0.437, 6.962, 18.356], [9.428, 8.147, 14.324]]}, "run_times": ["melt and quench of 2 cells with the learned potential PET-MAD, 64 runs (162 atoms): 2,303 to 5,479 s each on 4 vCPUs (AMD EPYC, Intel Xeon).", "r²SCAN relaxation, 128 runs (162 atoms): 106 to 926 s each on 16 vCPUs (AMD EPYC, Intel Xeon).", "HSE06 single point, 4 runs (162 atoms): 407 to 569 s each on 16 vCPUs (AMD EPYC)."]}